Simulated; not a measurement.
{"formula": "NaPb2IrO6", "space_group": "R3", "property": "plasma frequency and Fermi velocity", "method": {"name": "r²SCAN", "program": "The DFT code and BoltzTraP2 26.3.1", "known_error": "In our tests on 28 metals, its plasma frequencies missed the measured ones by 13% in the median and were mostly too high, most of all in the magnets Fe and FeSn, at 1.7 and 2.6 times the measured."}, "notes": ["BoltzTraP2 interpolated the bands from 346 irreducible k-points. The sums over the Fermi surface are at 300 K, without spin–orbit coupling. The plasma frequency is Drude's, unscreened. All electrons are taken to have one mean free path λ, which isn't calculated. Correlations that make electrons heavier are left out.", "These are the figures of the magnetic order that is given, and can change much with that order.", "The remaining notes are on the crystal's structure and ground state.", "Without a U, r²SCAN can turn an insulating oxide or halide with moments into a metal.", "The magnetic orders were compared without spin–orbit coupling, which is strong on Ir, and can change which is lowest.", "r²SCAN can give a metal moments that are too large, or that the real one lacks, and can choose the wrong order."], "caution": "Some of these results are doubtful; see the notes after them.", "structure": {"cell": {"a": 5.673, "c": 14.799}, "sites": [["Na", "3a", 0, 0, 0], ["Pb", "3a", 0, 0, 0.2151], ["Pb", "3a", 0, 0, 0.7314], ["Ir", "3a", 0, 0, 0.5153], ["O", "9b", 0.0228, 0.7412, 0.5957], ["O", "9b", 0.0783, 0.3528, 0.1118]], "relaxed_in": "r²SCAN", "starting_structure": "a calculated one from the Alexandria database"}, "values": {"plasma_frequency_eV": 1.09, "rms_fermi_velocity_1e5_m_per_s": 1.66, "resistivity_times_mean_free_path_1e-16_ohm_m2": 80.9, "lowest_plasma_frequency_eV": 0.53, "highest_plasma_frequency_eV": 1.28, "resistivity_times_mean_free_path_along_best_axis_1e-16_ohm_m2": 58.5, "resistivity_times_mean_free_path_along_worst_axis_1e-16_ohm_m2": 343}, "ground_state": {"method": "r²SCAN", "program": "dft", "energy_above_hull_meV_per_atom": 38, "magnetic_order": "antiferromagnetic"}, "notes_on_the_results": {"notes": ["The plasma frequency is 1.28 eV in the ab plane and 0.53 along c, with a root mean square of 1.09. On their own k-mesh, these sums have 0.23 states per eV and atom at the Fermi level.", "The resistivity times λ is 58.5 × 10⁻¹⁶ Ω m² in the ab plane and 343 along c, with a harmonic mean of 80.9.", "In this method it has few carriers, whose number rests on a slight overlap of the bands, so these figures are only rough.", "The remaining notes are on the crystal's structure and ground state.", "Another structure of this formula, one built by analogy with a form of NaSr₂IrO₆, in space group P2_1/c, lies 14 meV per atom below the crystal.", "Spin–orbit coupling takes the ground state's density of states at the Fermi level from 0.23 to 0.37 per eV per atom.", "Spin–orbit coupling takes the ground state's largest spin moment from 0.60 to 0.33 μB."]}, "run_times": {"this_property": ["r²SCAN single point with band energies, 5 runs (20 atoms, 392 k-points, spin-polarised): from 41 s (bands at 46 k-points) to 2.5 min (bands at 346 k-points) on 16 vCPUs (Intel Xeon), summing to 7.9 min.", "BoltzTraP2, band interpolation and Boltzmann transport, 3 runs (20 atoms, 8 bands): from 3 s (46 irreducible k-points) to 4 s (346 irreducible k-points) on 4 vCPUs (Intel Xeon), summing to 10 s.", "Together these used 2.1 vCPU-hours."]}}